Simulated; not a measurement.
{"formula": "Sr(SeH)I", "space_group": "P6_3mc", "property": "spin–orbit splittings at the band edges", "method": {"name": "r²SCAN with spin–orbit coupling", "program": "dft", "known_error": "In our tests on 11 semiconductors with no atom heavier than tellurium, r²SCAN's split-off energies were typically 5% under the measured ones (in Carrier and Wei, arXiv:cond-mat/0403409), while its gaps are usually too narrow, and its spin splittings have had only one test against measurement (Sakano et al., arXiv:1205.3005)."}, "notes": ["The bands, and so the gap, were made self-consistent with spin–orbit coupling, with no atom moved.", "The remaining notes are on the crystal's structure and ground state.", "The gap in r²SCAN+rVV10 is typically 20 to 30% too narrow, by our tests.", "With spin–orbit coupling a gap in r²SCAN+rVV10 is usually too narrow, so it needn't be nearer the real one than the gap without."], "caution": "The crystal's structure or ground state is in some doubt; see the notes after the results.", "values": {"r²SCAN_gap_without_the_coupling_eV": 3.8, "r²SCAN_gap_with_the_coupling_eV": 3.7, "valence_top_at": "Γ", "conduction_bottom_at": "M", "valence_spin_splitting_meV": 0, "valence_spin_splitting_coefficient_α_eV_Å": "under 0.05", "conduction_spin_splitting_meV": 0, "conduction_spin_splitting_coefficient_α_eV_Å": "under 0.05"}, "structure": {"cell": {"a": 5.036, "c": 11.39}, "sites": [["Sr", "2b", "1/3", "2/3", 0], ["H", "2a", 0, 0, 0.2103], ["Se", "2a", 0, 0, 0.0822], ["I", "2b", "1/3", "2/3", 0.3324]], "relaxed_in": "r²SCAN+rVV10", "starting_structure": "a calculated one, made by putting other elements into a structure from the Materials Project or the Crystallography Open Database and relaxing it with the learned potential PET-OMat"}, "ground_state": {"method": "r²SCAN+rVV10", "program": "dft", "energy_above_hull_meV_per_atom": 35, "magnetic_order": "none"}, "notes_on_the_results": {"notes": ["Without the coupling, neither edge is a threefold level that lies clear of the other bands, so no split-off energy is given.", "Spins at the valence edge: the band's two branches lie within 1 meV of each other. Near Γ they have no splitting that is linear in k, or one with a coefficient under 0.05 eV Å.", "Spins at the conduction edge: the band's two branches lie within 1 meV of each other. Near M they have no splitting that is linear in k, or one with a coefficient under 0.05 eV Å. The fit gives about 0.024, which is too small to be resolved here.", "The remaining notes are on the crystal's structure and ground state.", "The crystal's strongest bonds, judged by their lengths, formed layers before its relaxation, and now form a three-dimensional network."]}, "run_times": {"this_property": ["r²SCAN single point, 2 runs (8 atoms): 6 s (50 k-points) and 12 s (256 k-points) on 4 vCPUs (Intel Xeon).", "r²SCAN single point with band energies, 2 runs (8 atoms, 50 k-points): 9 s (bands at 8 k-points) and 14 s (bands at 36 k-points) on 4 vCPUs (Intel Xeon).", "r²SCAN+SOC single point with band energies (8 atoms, 50 k-points, with a search for the band edges over many further k-points): 40 s on 16 vCPUs (Intel Xeon).", "Together these used 13 vCPU-minutes."]}}